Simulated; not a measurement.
{"fragment": "SiH3Br", "formula": "SiH3Br", "face": "tetragonal MoSi₂(112)", "about": "Part of a network of reactions for the thermal atomic layer deposition of MoSi2 on itself. The slab was cut from the crystal at rev-vdW-DF2's lattice (a = 3.215, c = 7.867 Å), and is 8.3 Å thick, with its lowest 57% of atoms held and Si outermost. In rev-vdW-DF2 it had the lowest surface energy of 19 endings of 9 low-index faces that aren't polar, each in its smallest cell, at chemical potentials midway between those of the film's equilibria with its two neighbouring solids. In rev-vdW-DF2's tests of this slab with Cl, CO and an adatom, a finer k-mesh than the energies' moved an energy of adsorption by up to 0.02 eV (1.8%), a wider cell (where the site was the same) by 0.03 eV (2.3%), and more held layers by 0.09 eV (7.4%), where the percentages are of those energies' mean size. Its outer atoms shift off their symmetric places, in patterns that lie within 0.02 eV a cell of one another. The film is taken to be this form of the crystal, though it may grow in another, or be amorphous.", "method": "Plane-wave PAW DFT. rev-vdW-DF2 made the structures and vibrations, from starts that learned potentials proposed, and r²SCAN+rVV10, optB88-vdW and RPBE are single points on those structures. optB88-vdW is close kin to rev-vdW-DF2, so their agreement shows little, and RPBE has no dispersion, so it binds large fragments too weakly. A star marks what is adsorbed. Each fragment is alone in its cell on a clean face, where a film that grows is crowded and rough. Energies are electronic, with no zero-point energy unless they say so. The slab is Mo24Si60, with its lowest 48 atoms held, in a cell of 1.24 nm² by 25 Å, with a dipole correction. Its k-mesh is 2×2 shifted for structures and 3×3 for energies, which are extrapolated from a Gaussian smearing of 0.2 eV. Each energy had a search for lower electronic states. rev-vdW-DF2's also tested for a magnet, and the other methods have spin only where it found one. Free molecules and solids were relaxed in rev-vdW-DF2 too, in cells and meshes of their own, and each method has one cutoff for them and the slab. Atoms count as bonded within 1.22 times the sum of their covalent radii plus 0.1 Å, and hollows of different stacking aren't told apart. Wavenumbers are with the slab held still, so by the reduced mass the stretch of a bond to one of its atoms is too low, by up to about half where that atom is much the lighter.", "search": "The learned potential PET-MAD relaxed 40 starts, which were made by bringing the free molecule down onto the face, so a form that lies behind a barrier isn't among them. It then tried 16 changes to the lowest. Another learned potential relaxed 96 more starts. DFT relaxed 5 of the proposed structures.", "known_errors": ["Against 9 binding energies of H, O and small molecules on Ru, Rh and Ir, derived from measurements, the mean absolute error was 0.33 eV (29% of the mean size) in rev-vdW-DF2, 0.49 (43%) in r²SCAN+rVV10, 0.33 (29%) in optB88-vdW and 0.29 (25%) in RPBE. In rev-vdW-DF2, all of them were too strong. RPBE's error is mostly that of NH₃ and two alkanes, which it binds too weakly or not at all. In rev-vdW-DF2, 7 differences between them of over 0.2 eV (0.61 on average) were 25% off, and 100% had the right sign. So rev-vdW-DF2 missed our pass mark (0.2 eV and 25%, with differences under 50% off and 85% right in sign). Trends between faces are barely tested. No measured case had a halogen, a precursor or a large ligand, or was on Mo or a compound.", "A random 75 early fragments were searched again, about three times as hard and from another seed. In rev-vdW-DF2 that found a state over 0.1 eV lower (3% of a mean formation energy) in 6 of them, by at most 0.8 eV. The larger ones among them had had about 50 to 65 starts on PET-MAD, where later ones have 112."], "adsorption_energy_eV": {"reaction": "SiH3Br(g) → SiH3Br*", "rev-vdW-DF2": -0.4, "r²SCAN+rVV10": -0.41, "optB88-vdW": -0.46, "RPBE": 0.13, "range": "0.59 eV, 169% of their mean size (0.06 eV without RPBE)", "signs": "differ, but only by RPBE's"}, "formation_energy_eV": {"reaction": "SiH4(g) + HBr(g) → SiH3Br* + H2(g)", "rev-vdW-DF2": -1.14, "r²SCAN+rVV10": -1.19, "optB88-vdW": -1.22, "RPBE": -0.55, "range": "0.67 eV, 65% of their mean size (0.08 eV without RPBE)", "signs": "agree"}, "desorption": {"about": "Whole, by detailed balance with an ideal gas, assuming that every collision sticks with no barrier, on 15 sites a nm². It may react sooner. The adsorbate's atoms vibrate harmonically on a rigid slab, with imaginary modes and those under 50 cm⁻¹ raised to that, which understates the entropy of what is loosely bound.", "°C": [200, 300, 400], "rev-vdW-DF2_zero_point_change_on_adsorbing_eV": 0.02, "free_energy_of_adsorption_at_10_Pa_eV": {"rev-vdW-DF2": [0.73, 0.95, 1.16], "r²SCAN+rVV10": [0.71, 0.93, 1.15], "optB88-vdW": [0.67, 0.89, 1.11]}, "log10_rate_constant_per_s": {"rev-vdW-DF2": [11.6, 12.2, 12.5], "r²SCAN+rVV10": [11.5, 12.0, 12.4], "optB88-vdW": [11.0, 11.7, 12.1], "range": [0.6, 0.5, 0.4]}, "unbound_at_this_structure_or_too_weakly_bound_for_a_rate_in": ["RPBE"]}, "in_rev-vdW-DF2": {"bonded": "no bond to the slab", "bonds_to_the_slab_Å": "none, and the nearest contact is 3.12 Å", "own_bonds_Å": {"Si1–H2": 1.49, "Si1–H3": 1.49, "Si1–H4": 1.49, "Si1–Br5": 2.26}, "bader_charge_e": 0.01, "bader_charges_e": {"Si1": 2.59, "H2": -0.65, "H3": -0.64, "H4": -0.64, "Br5": -0.65}, "work_function_eV": {"clean": 4.58, "with_it": 4.29}, "largest_move_of_a_slab_atom_Å": 0.07, "wavenumbers_cm-1": "16 27 38 40 74 158 384 589 595 867 893 912 2160 2190 2197", "poses_and_their_eV_above_it_on_the_structures_mesh": [["no bond to the slab", 0.0], ["no bond to the slab", 0.02]], "structure_Å": "Si1 0.00 0.00 3.09; H2 -0.88 0.63 2.07; H3 1.44 0.20 2.80; H4 -0.34 0.45 4.46; Br5 -0.41 -2.22 3.05"}, "run_times": ["a search for a fragment's poses with the learned potential PET-MAD (89 atoms): 192 s on 16 vCPUs (AMD EPYC).", "relaxations with a learned potential, and not DFT (89 atoms): 8 s on one shared H100.", "rev-vdW-DF2 relaxation of a slab, 6 runs (84 to 89 atoms): 23 to 253 s each on 16 vCPUs (AMD EPYC).", "rev-vdW-DF2 single point on a slab, with a search for lower electronic states, 3 runs (84 to 89 atoms): 16 to 377 s each on 16 vCPUs (AMD EPYC).", "r²SCAN+rVV10 single point on a slab, with a search for lower electronic states, 2 runs (84 to 89 atoms): 92 to 129 s each on 16 vCPUs (AMD EPYC).", "optB88-vdW single point on a slab, with a search for lower electronic states, 2 runs (84 to 89 atoms): 29 to 56 s each on 16 vCPUs (AMD EPYC).", "RPBE single point on a slab, with a search for lower electronic states, 2 runs (84 to 89 atoms): 34 to 41 s each on 16 vCPUs (AMD EPYC).", "rev-vdW-DF2 force constants of an adsorbate by finite differences in the DFT code (89 atoms): 348 s on 16 vCPUs (AMD EPYC)."]}